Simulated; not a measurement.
{"formula": "Cr2O(PO4)", "space_group": "C2/c", "property": "magnetic ground state among collinear orders", "method": {"name": "r²SCAN+U (U = 1 eV on Cr)", "program": "dft", "known_error": "On oxides and halides with a U in our tests, it told rightly whether a magnet has a net moment or is an antiferromagnet in 158 of 184, missed measured ordered moments by 0.3 μB on average, and gave an order to 10 of 11 that really have none. Its competing phases and elements may have used one too. Put on one zero, their energies agreed within 0.13 meV per atom in nine of ten, but about one magnetic run in fifty ended in another state."}, "notes": ["The moments are spins alone, and a site's is that within a sphere whose radius is about 0.4 of its atom's shortest bond.", "A label such as Cr1 counts that element's sites, in the structure's order.", "In our tests on oxides, the gap in r²SCAN with a U missed measured ones by 0.5 eV on average, and was about as often too wide as too narrow."], "caution": "Some of these results are doubtful; see the notes after them.", "values": {"magnetic_order": "antiferromagnetic", "kind_of_order_is_decided_in_this_method": true, "net_moment_μB_per_formula_unit": 0.0, "site_moments_μB": {"Cr1": [3.05, -3.05], "Cr2": [2.42, -2.42]}, "list_of_orders": [{"order": "the ground state's order (spins opposed in all of the Cr1–Cr2 pairs at 2.75 Å, all of the Cr1–Cr1 pairs at 3.48 Å and all of the Cr2–Cr2 pairs at 5.35 Å)", "energy_meV_per_magnetic_atom": -92}, {"order": "spins opposed in all of the Cr1–Cr2 pairs at 2.75 Å, half of the Cr1–Cr1 pairs at 3.48 Å and half of the Cr2–Cr2 pairs at 5.35 Å", "energy_meV_per_magnetic_atom": -87}, {"order": "spins opposed in all of the Cr1–Cr2 pairs at 2.75 Å, none of the Cr1–Cr1 pairs at 3.48 Å and none of the Cr2–Cr2 pairs at 5.35 Å", "energy_meV_per_magnetic_atom": -83}, {"order": "parallel spins", "energy_meV_per_magnetic_atom": 0}]}, "structure": {"cell": {"a": 7.382, "b": 8.049, "c": 6.98, "beta": 120.32}, "sites": [["Cr", "4a", 0, 0, 0], ["Cr", "4c", 0.25, 0.25, 0], ["P", "4e", 0, 0.4021, 0.25], ["O", "4e", 0, 0.8639, 0.25], ["O", "8f", 0.0472, 0.2906, 0.1046], ["O", "8f", 0.1902, 0.4807, 0.8785]], "relaxed_in": "r²SCAN+U (U = 1 eV on Cr)", "starting_structure": "a calculated one from the Materials Project"}, "ground_state": {"method": "r²SCAN+U", "program": "dft", "energy_above_hull_meV_per_atom": 40}, "notes_on_the_results": {"notes": ["By their coarse meshes of k-points, the list's energies can be several meV off.", "Spins are opposed in all of the Cr1–Cr2 pairs at 2.73 Å and in all of the Cr1–Cr1 pairs at 3.49 Å.", "This is the lowest state found from 14 collinear starts. The list's distances and energies, per Cr, are from rougher runs with fewer k-points, on the structure relaxed from parallel spins. With the two compared states relaxed and with the full k-points, this state lies 96 meV per Cr below parallel spins. The list leaves out further states, from −51 up.", "The electrons with a U may settle in several states, and this is the lowest that a search found in this cell."]}}